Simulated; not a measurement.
{"formula": "HfAgAu2", "space_group": "Fm-3m", "property": "relaxed structure and formation energy", "method": {"name": "r²SCAN", "program": "our DFT code", "known_error": "On alloys and other crystals with few anions or none in our tests, it missed measured formation enthalpies by 0.05 eV per atom and volumes by 1.5% on average. Its competing phases and elements may have used any of our builds. Put on one zero, their energies agreed within 0.13 meV per atom in nine of ten, but about one magnetic run in fifty ended in another state."}, "notes": ["A learned potential took the relaxation's first steps, and DFT finished it. No distortion of lower symmetry was looked for, except any that an order of spins or orbitals brings, so the crystal may be unstable against one.", "The values with spin–orbit coupling rest on a further run, with no atom moved. All the others leave it out. In our tests on six compounds, our DFT code and VASP differed by 0.01 eV per atom on average in the coupling's effect on the formation energy.", "The hull is built from a list of measured and predicted phases of these elements, in the same method. Most of those were relaxed by a learned potential and then loosely by DFT, which in a few left the potential's cell as it was.", "In our tests the cohesive energies of 22 transition metals missed by 0.4 eV per atom on average, and a compound carries its elements' errors in proportion.", "The states at the Fermi level are averaged over about 0.1 eV.", "The formation energy is relative to hcp Hf, fcc Ag and fcc Au.", "Our list of phases has no other structure of this formula, so none was compared."], "values": {"formation_energy_eV_per_atom": -0.37, "energy_above_hull_meV_per_atom": 77, "cohesive_energy_eV_per_atom": 4.39, "band_gap_eV": 0.0, "states_at_fermi_level_per_eV_per_atom": 0.52, "unenhanced_sommerfeld_coefficient_mJ_per_K2_per_mol_of_atoms": 1.23, "density_g_per_cm3": 15.61, "volume_Å3_per_atom": 18.1, "magnetic_order": "none", "formation_energy_with_spin_orbit_eV_per_atom": -0.39, "band_gap_with_spin_orbit_eV": 0.0, "states_at_fermi_level_with_spin_orbit_per_eV_per_atom": 0.51, "dimensions_of_bonding": 3, "is_polar": false, "nearest_neighbours_Å": {"Ag–Au": 2.86, "Hf–Au": 2.86}, "neighbours": {"Hf": "8 Au at 2.86 Å and 6 Ag at 3.31 Å", "Ag": "8 Au at 2.86 Å and 6 Hf at 3.31 Å", "Au": "4 Hf at 2.86 Å, 4 Ag at 2.86 Å and 6 Au at 3.31 Å"}, "lowest_mixture_of_other_formulas": [{"formula": "HfAu2", "space_group": "I4/mmm", "share_of_atoms": 0.75, "formation_energy_eV_per_atom": -0.596, "structure_is_from": "the Materials Project"}, {"formula": "Ag", "share_of_atoms": 0.25}], "energy_above_that_mixture_meV_per_atom": 77}, "structure": {"cell": {"a": 6.616}, "sites": [["Hf", "4a", 0, 0, 0], ["Ag", "4b", 0.5, 0.5, 0.5], ["Au", "8c", 0.25, 0.25, 0.25]], "relaxed_in": "r²SCAN", "before_relaxation": {"source": "a calculated one from the Alexandria database", "space_group": "Fm-3m", "cell": {"a": 6.665}, "sites": [["Hf", "4a", 0, 0, 0], ["Ag", "4b", 0.5, 0.5, 0.5], ["Au", "8c", 0.25, 0.25, 0.25]]}}, "repeats": [{"of": "relaxation and ground state", "report": ["VASP relaxed HfAgAu₂ again in r²SCAN, from our DFT code's structure but with its own starting spins, with VASP's own PAW files and energies of the elements. Our DFT code's values are in brackets.", "It has space group Fm-3m, with a = 6.607 Å (6.616 Å).", "Formation energy: −0.375 eV per atom (−0.370).", "Volume: 18.03 Å³ per atom (18.10).", "Gap: 0.00 eV (0.00)."], "run_times": {"this_calculation": ["The learned potential PET-OMat, finite-difference Hessian to precondition DFT's relaxation, 2 runs (4 atoms): 10 to 12 s each on 4 vCPUs (AMD EPYC)."]}}], "notes_on_the_results": {"notes": ["No lower state came from starting with parallel or opposed spins."]}, "run_times": {"relaxation_and_ground_state": ["The learned potential PET-MAD, first guess at the structure, which DFT may not use (4 atoms): 10 s on 4 vCPUs (Intel Xeon).", "Our DFT code, r²SCAN single point, 8 runs: from 5 s (4 atoms, 432 k-points, light settings) to 17 s (8 atoms, 256 k-points, spin-polarised, light settings) on 4 vCPUs (Intel Xeon), summing to 71 s.", "Our DFT code, r²SCAN relaxation, 2 runs (4 atoms, 4 steps): 11 s (8×8×8 k-mesh) and 16 s (14×14×14 k-mesh) on 4 vCPUs (Intel Xeon).", "Our DFT code, r²SCAN single point with band energies (4 atoms, 9×9×9 k-mesh, bands at 108 k-points): 9 s on 4 vCPUs (Intel Xeon).", "Our DFT code, r²SCAN single point with density of states (4 atoms, 12×12×12 k-mesh): 14 s on 4 vCPUs (Intel Xeon).", "Our DFT code, r²SCAN+SOC single point with density of states (4 atoms, 12×12×12 k-mesh): 15 s on 16 vCPUs (Intel Xeon).", "Together these used 13 vCPU-minutes."]}}